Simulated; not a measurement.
{"formula": "C24H28Cl4N4O4Pt", "space_group": "P-1", "property": "relaxed structure and formation energy", "method": {"name": "r²SCAN+rVV10", "program": "dft", "known_error": "On molecular and organic crystals with hydrogen in our tests, none with a Hubbard U, it put 14 formation energies 0.1 eV per atom below their measured enthalpies, and made volumes 5% too small, on average. Its competing phases and elements may have used any of our builds. Put on one zero, their energies agreed within 0.13 meV per atom in nine of ten, but about one magnetic run in fifty ended in another state."}, "notes": ["The values with spin–orbit coupling rest on a further run, with no atom moved. All the others leave it out.", "The hull is built from a list of measured and predicted phases of these elements, in the same method. Most of those were relaxed by a learned potential and then loosely by DFT, which in a few left the potential's cell as it was.", "In our tests the cohesive energies of 22 transition metals missed by 0.4 eV per atom on average, and a compound carries its elements' errors in proportion.", "The formation energy leaves out zero-point energy, which matters with so much hydrogen, and in our tests those of compounds rich in N–H bonds lay 0.06 to 0.19 eV per atom below their measured enthalpies.", "The cohesive energy is relative to free atoms, and not to free molecules.", "An organic compound can lie far above the hull and still keep, since its bonds change only over high barriers.", "The groups are judged by their atoms' distances, and leave out bonds to metals.", "A label such as N1 counts that element's sites, in the structure's order.", "The formation energy is relative to N₂ molecules, H₂ molecules, fcc Pt, graphite, O₂ molecules and Cl₂ molecules.", "Our list of phases has no other structure of this formula, so none was compared.", "In a crystal of molecules, the gap in r²SCAN+rVV10 was typically 35 to 45% narrower than by G₀W₀ in our tests."], "values": {"formation_energy_eV_per_atom": -0.182, "energy_above_hull_meV_per_atom": 295, "cohesive_energy_eV_per_atom": 4.68, "band_gap_eV": 2.45, "gap_is_direct": false, "least_direct_gap_eV": 2.5, "density_g_per_cm3": 1.85, "volume_Å3_per_atom": 10.68, "magnetic_order": "none", "formation_energy_with_spin_orbit_eV_per_atom": -0.183, "band_gap_with_spin_orbit_eV": 2.48, "least_direct_gap_with_spin_orbit_eV": 2.53, "covalent_groups_of_non_metals_per_formula_unit": {"C12H14N2O2": 2}, "dimensions_of_bonding": 0, "is_polar": false, "nearest_neighbours_Å": {"N–H": 1.02, "H–C": 1.08, "C–O": 1.22, "N–C": 1.28, "C–C": 1.38, "N–Pt": 2.02, "Pt–Cl": 2.33}, "neighbours": {"N1": "1 H at 1.02 Å, 1 C at 1.28 Å and 1 Pt at 2.02 Å (C–N–Pt 134°)", "N2": "1 C at 1.28 Å and 1 O at 1.42 Å (C–N–O 110°)", "H1, H2, H3, H4, H5, H7, H8, H9, H10, H11, H12, H13 and H14": "1 C at 1.08 to 1.09 Å", "H6": "1 N at 1.02 Å, with 1 N to the side at 2.06 Å (N–H···N 108°)", "Pt": "2 N at 2.02 Å (180° apart) and 4 Cl at 2.33 Å [PtN₂Cl₄ octahedron, angles 85 to 95°]", "C1, C2, C4, C7 and C9": "1 H at 1.08 Å and 2 C at 1.38 to 1.40 Å (C–C–C 120°)", "C3 and C10": "3 H at 1.09 Å and 1 C at 1.48 to 1.53 Å", "C5": "1 N at 1.28 Å, 1 O at 1.35 Å and 1 C at 1.48 Å", "C6": "2 H at 1.09 Å (109° apart) and 2 C at 1.48 and 1.53 Å (C–C–C 111°)", "C8": "3 C (2 at 1.40 and 1 at 1.47 Å)", "C11": "1 N at 1.28 Å and 2 C at 1.48 and 1.51 Å", "C12": "1 O at 1.22 Å and 2 C at 1.47 and 1.51 Å", "O1": "1 C at 1.35 Å and 1 N at 1.42 Å (C–O–N 113°)", "O2": "1 C at 1.22 Å", "Cl1 and Cl2": "1 Pt at 2.33 Å"}, "lowest_mixture_of_other_formulas": [{"formula": "NH4Cl", "space_group": "P-43m", "share_of_atoms": 0.369, "formation_energy_eV_per_atom": -0.706, "structure_is_from": "the Materials Project"}, {"formula": "C", "share_of_atoms": 0.354}, {"formula": "H2O", "space_group": "R-3", "share_of_atoms": 0.185, "formation_energy_eV_per_atom": -1.067, "structure_is_from": "the Materials Project"}, {"formula": "CH4", "space_group": "I-43m", "share_of_atoms": 0.077, "formation_energy_eV_per_atom": -0.258, "structure_is_from": "the Materials Project"}, {"formula": "Pt", "share_of_atoms": 0.015}], "energy_above_that_mixture_meV_per_atom": 295}, "structure": {"cell": {"a": 7.868, "b": 8.378, "c": 11.394, "alpha": 88.72, "beta": 74.93, "gamma": 73.44}, "sites": [["N", "2i", 0.1535, 0.1471, 0.9168], ["N", "2i", 0.3482, 0.2829, 0.7506], ["H", "2i", -0.0089, 0.4633, 0.1293], ["H", "2i", 0.0208, 0.1014, 0.3672], ["H", "2i", 0.0997, 0.7005, 0.4543], ["H", "2i", 0.1142, 0.3966, 0.6328], ["H", "2i", 0.1427, 0.4607, 0.2201], ["H", "2i", 0.1699, 0.1457, 0.825], ["H", "2i", 0.1871, 0.5364, 0.0723], ["H", "2i", 0.194, 0.1756, 0.1365], ["H", "2i", 0.3559, -0.0005, 0.2721], ["H", "2i", 0.3467, 0.6221, 0.2326], ["H", "2i", 0.3916, 0.2443, 0.078], ["H", "2i", 0.3608, 0.4975, 0.3605], ["H", "2i", 0.4287, 0.9015, 0.6426], ["H", "2i", 0.4666, 0.5586, 0.7805], ["Pt", "1a", 0, 0, 0], ["C", "2i", 0.0473, 0.2538, 0.5066], ["C", "2i", 0.1152, 0.1423, 0.4052], ["C", "2i", 0.135, 0.4437, 0.1272], ["C", "2i", 0.1672, 0.3071, 0.5556], ["C", "2i", 0.2423, 0.234, 0.9531], ["C", "2i", 0.2473, 0.2652, 0.0793], ["C", "2i", 0.304, 0.0856, 0.3515], ["C", "2i", 0.3568, 0.2501, 0.5021], ["C", "2i", 0.4244, 0.14, 0.3987], ["C", "2i", 0.4395, 0.5449, 0.282], ["C", "2i", 0.4553, 0.3545, 0.6794], ["C", "2i", 0.4904, 0.3085, 0.5458], ["O", "2i", 0.3437, 0.3148, 0.8738], ["O", "2i", 0.3638, 0.6842, 0.5218], ["Cl", "2i", 0.1578, 0.8172, 0.83], ["Cl", "2i", 0.222, 0.862, 0.0981]], "relaxed_in": "r²SCAN+rVV10", "before_relaxation": {"source": "a measured one from the Crystallography Open Database", "space_group": "P-1", "cell": {"a": 7.855, "b": 8.568, "c": 11.614, "alpha": 88.89, "beta": 74.99, "gamma": 73.42}, "sites": [["N", "2i", 0.1569, 0.1404, 0.9185], ["N", "2i", 0.3497, 0.275, 0.7541], ["H", "2i", 0.0081, 0.4563, 0.1259], ["H", "2i", 0.0391, 0.1127, 0.3714], ["H", "2i", 0.0781, 0.7118, 0.4584], ["H", "2i", 0.1188, 0.3714, 0.6303], ["H", "2i", 0.1489, 0.4582, 0.2034], ["H", "2i", 0.1685, 0.1419, 0.8411], ["H", "2i", 0.1876, 0.5134, 0.069], ["H", "2i", 0.1955, 0.1837, 0.1306], ["H", "2i", 0.3541, 0.0225, 0.2869], ["H", "2i", 0.3559, 0.6136, 0.2376], ["H", "2i", 0.378, 0.2392, 0.0801], ["H", "2i", 0.3817, 0.5024, 0.3477], ["H", "2i", 0.45, 0.8827, 0.6354], ["H", "2i", 0.4668, 0.5415, 0.7782], ["Pt", "1a", 0, 0, 0], ["C", "2i", 0.0512, 0.2511, 0.5072], ["C", "2i", 0.1202, 0.1477, 0.4059], ["C", "2i", 0.1381, 0.4384, 0.1232], ["C", "2i", 0.1672, 0.3017, 0.5596], ["C", "2i", 0.2433, 0.2276, 0.9536], ["C", "2i", 0.2485, 0.2594, 0.0775], ["C", "2i", 0.3057, 0.096, 0.3556], ["C", "2i", 0.3553, 0.2491, 0.5073], ["C", "2i", 0.4218, 0.1491, 0.4032], ["C", "2i", 0.4458, 0.5477, 0.2772], ["C", "2i", 0.4529, 0.3483, 0.6856], ["C", "2i", 0.4876, 0.3066, 0.5533], ["O", "2i", 0.3435, 0.3089, 0.8759], ["O", "2i", 0.3693, 0.6834, 0.5126], ["Cl", "2i", 0.1609, 0.817, 0.8376], ["Cl", "2i", 0.2135, 0.8665, 0.1016]]}}, "measured": ["Measured at 120 K: a = 7.855 Å, b = 8.568 Å, c = 11.614 Å, α = 88.89°, β = 74.99° and γ = 73.42° (New Journal of Chemistry, 2002; COD 7050878). The relaxed volume is 3.9% smaller. In the measured cell, the relaxed fractional coordinates put every atom but H within 0.11 Å of its measured place, and every H within 0.26 Å. A measured place of H is often rough, above all where it was found with X-rays, which hardly see H and put it too near the atom that it is bonded to."], "notes_on_the_results": {"notes": ["DFT reaches this structure both by itself and after a learned potential has taken the relaxation's first steps. No distortion of lower symmetry was looked for, except any that an order of spins or orbitals brings, so the crystal may be unstable against one.", "The strongest bonds, judged by their lengths, form separate PtC₂₄O₄N₄H₂₈Cl₄ groups, and the shortest contact between those is H–H at 2.28 Å. Between atoms other than H it is C–O at 3.05 Å.", "No moments survive from a start with parallel spins.", "The band gap is indirect, from the zone-boundary point k = (0, 0, 0.5) to a point near k = (0.3, −0.19, 0.15). The least direct gap lies at the zone-boundary point k = (0, 0, 0.5). Here k is in the reciprocal axes of the conventional cell."]}, "run_times": {"relaxation_and_ground_state": ["The learned potential PET-MAD, first guess at the structure, which DFT may not use (65 atoms): 65 s on 4 vCPUs (AMD EPYC).", "r²SCAN+rVV10 single point, 3 runs (65 atoms): from 11 s (12 k-points) to 27 s (18 k-points, spin-polarised) on 16 vCPUs (Intel Xeon), summing to 64 s.", "r²SCAN+rVV10 relaxation, 3 runs (65 atoms): from 38 s (60 k-points, 2 steps) to 71 s (18 k-points, 15 steps) on 16 vCPUs (Intel Xeon), summing to 2.7 min.", "r²SCAN+rVV10 single point with band energies, 2 runs (65 atoms, 18 k-points): 35 s (bands at 66 k-points) and 37 s (bands at 47 k-points) on 16 vCPUs (Intel Xeon).", "r²SCAN+rVV10+SOC single point with band energies (65 atoms, 12 k-points, bands at 11 k-points): 42 s on 16 vCPUs (Intel Xeon).", "Together these used 96 vCPU-minutes."]}}